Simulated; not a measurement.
{"material": "amorphous SiO₂/largely crystalline HfO₂ with an oxide layer of 50% Rb and 50% Zr", "family": "dipole layers between amorphous silica and largely crystalline hafnia", "design": {"dopant": "Rb", "codopant": "Zr", "share": 50}, "added_cations_1e14_per_cm2": {"Rb": 3.63, "Zr": 3.63}, "method": "Learned potentials made this structure. NEP89 quenched the two films, and PET-MAD relaxed them, and then, with every mass set to 25 u, melted the middle of the stack at 5000 K, held it at 3200 K for 4.5 ps, cooled it to 1400 K in 9 ps and then to 100 K, and relaxed it. r²SCAN at 500 eV (PAW, Γ point, dipole correction) then relaxed it for up to 12 steps, towards 0.12 eV/Å. Atoms tagged 0 stayed where the potentials put them, and those tagged 2 moved as one body. The undoped stacks' and crystalline oxides' values were calculated beforehand in the DFT code, with the same PAW files. A threshold shift is the vacuum step of a blank, which is the same stack with a layer of HfO₂, less this stack's.", "check_against_measurements": "This method missed its check: for six elements, differences between mean shifts were 0.32 V off, where 0.25 was allowed and predicting no change gives 0.44. That supports a large change's direction, and not its size. The other quantities are unchecked. No measured shift was compared for Rb. No measured shift was compared for Zr.", "limits": "There is no silicon channel, gate metal or fixed charge, and the layer was put at the interface by hand. The potentials have no explicit long-range electrostatics. PET-MAD's energies favour large dipoles more than r²SCAN's do, so it probably exaggerates differences between layers. The slab's free faces can set its gap. The melt's height is fixed by an assumed volume for each oxide, which the added thickness mostly repeats.", "note": "This is one small glass. Its step scatters from glass to glass by 0.6 to 1.2 V, depending on the layer, so only the mean of many is a prediction. A state's shares are as the DFT code divides it among the atoms, and another division would give other shares.", "zero_of_the_shifts": "The blank only adds HfO₂ to HfO₂, which should shift nothing, yet its vacuum step lies 0.26 ± 0.05 V from that of the stack with no layer, for an unknown cause. So the zero of these shifts is unsure by about that much, and those from the blank were mostly more negative than the measured ones.", "threshold_shift_of_all_cells_V": {"mean": -1.13, "standard_error": 0.084, "cells": 127, "mean_from_the_stack_with_no_layer": -0.869}, "r2SCAN": {"vacuum_step_hafnia_less_silica_eV": 0.054, "slab_gap_eV": 3.872, "highest_filled_state_shares": {"O": 0.96, "Si": 0.0, "Hf": 0.04, "Rb": 0.0, "Zr": 0.0}, "lowest_empty_state_shares": {"O": 0.62, "Si": 0.18, "Hf": 0.01, "Rb": 0.17, "Zr": 0.02}, "threshold_shift_V": -1.908, "largest_force_left_eV_per_angstrom": 0.108, "dopants": {"Rb": {"effective_coordination_number": 4.25, "oxygen_bond_angstrom": 2.878, "share_of_its_oxygens_on_Si": 0.56, "share_of_its_oxygens_on_Hf": 0.25}, "Zr": {"effective_coordination_number": 5.97, "oxygen_bond_angstrom": 2.127, "share_of_its_oxygens_on_Si": 0.28, "share_of_its_oxygens_on_Hf": 0.56}}, "Si_O_Si_bridges": 46, "oxygens_on_one_Si": 5, "O_O_bonds": 0}, "structure_from_the_learned_potentials": {"cell_angstrom": [10.5, 10.5, 29.0], "elements": "O O O O O O O O O O Si O O Si O Si O Si Si Si O O Si O Si Si O O O O O O O O O Si Si Si Si O O O O Si Si Si Si O O O O O O Si O Si Si Si O Si Si O O O Si O O O O O O O Hf O O Hf O O O Hf Hf O Hf O Hf Hf Hf Hf O Hf O O Hf O O O Hf Hf Hf O O O O O O O O O O O O Hf Hf O Hf Hf O O O Hf O O Hf O O O O O Hf O O O O O O Hf O O Hf O O O O Hf Rb O O O O Zr O O Zr Zr Rb Rb Zr O Rb O O O", "tags": "000000101001100110010111001110000001011111110011010100101011101010111111111211222211112211212122112222211112221211221211111121212122122122112222111111111111111111", "positions_angstrom": [[5.554, 1.892, 6.036], [6.562, 4.452, 5.528], [10.26, 9.547, 7.473], [0.335, 1.472, 8.592], [4.855, 10.169, 7.401], [3.696, 0.195, 5.06], [7.929, 4.854, 11.768], [0.95, 10.071, 5.147], [0.527, 8.712, 11.883], [6.982, 8.707, 7.502], [5.445, 3.518, 6.33], [10.266, 4.509, 14.452], [4.784, 1.041, 11.209], [2.313, 3.588, 5.964], [0.058, 5.784, 7.739], [3.651, 6.853, 9.42], [4.225, 7.135, 13.535], [0.138, 5.9, 6.125], [1.889, 1.726, 8.196], [4.785, 7.74, 12.157], [4.656, 7.613, 8.306], [2.178, 6.992, 8.772], [4.658, 5.541, 13.888], [8.116, 3.831, 9.354], [2.177, 0.62, 5.52], [10.296, 10.442, 8.802], [7.95, 2.164, 11.259], [2.187, 0.536, 11.863], [10.098, 3.519, 11.369], [8.821, 9.131, 5.443], [3.919, 3.954, 5.872], [5.776, 3.847, 7.92], [0.394, 7.495, 5.775], [2.238, 0.575, 7.128], [6.264, 9.827, 5.26], [5.729, 10.225, 11.225], [7.304, 8.705, 5.888], [3.235, 1.504, 10.982], [0.599, 6.656, 9.006], [4.737, 4.816, 12.396], [8.847, 0.131, 9.554], [6.425, 5.752, 9.87], [3.842, 7.642, 10.849], [3.426, 4.625, 11.451], [7.601, 5.665, 5.97], [6.919, 4.729, 8.724], [8.544, 0.672, 11.054], [5.051, 9.318, 12.388], [7.612, 5.646, 7.593], [3.706, 5.276, 9.954], [9.173, 5.46, 5.524], [9.966, 0.541, 11.856], [2.057, 3.175, 7.511], [10.387, 9.056, 5.931], [1.009, 10.062, 9.811], [5.102, 0.3, 5.916], [7.296, 6.25, 11.154], [5.566, 8.991, 8.266], [0.318, 5.983, 10.498], [0.827, 10.215, 11.384], [8.585, 3.612, 10.883], [7.103, 7.134, 5.433], [6.239, 7.05, 12.051], [1.957, 2.213, 5.098], [10.08, 7.435, 11.147], [1.336, 4.87, 5.614], [5.77, 9.512, 9.785], [8.42, 7.365, 10.924], [3.112, 3.02, 11.491], [10.268, 7.963, 9.491], [2.913, 1.532, 9.422], [7.282, 10.369, 11.713], [4.86, 2.829, 18.518], [10.075, 1.531, 18.196], [10.02, 6.604, 18.33], [1.332, 7.125, 22.408], [4.858, 6.821, 20.188], [8.363, 4.244, 20.072], [8.331, 5.759, 23.884], [10.082, 4.46, 23.512], [4.834, 1.876, 22.411], [4.834, 5.756, 23.88], [10.081, 5.367, 19.897], [8.343, 1.544, 20.213], [1.324, 2.824, 18.485], [8.35, 7.987, 18.562], [6.58, 9.709, 23.51], [6.584, 4.463, 23.511], [8.387, 6.368, 16.234], [6.553, 0.126, 19.697], [6.58, 8.236, 22.118], [4.85, 4.244, 20.115], [1.331, 1.874, 22.412], [1.282, 6.84, 20.273], [1.33, 8.565, 23.933], [8.33, 0.507, 23.887], [4.815, 7.889, 18.394], [10.085, 0.164, 19.698], [10.08, 9.71, 23.511], [3.083, 2.986, 22.126], [10.082, 2.986, 22.124], [8.329, 8.566, 23.93], [4.835, 3.316, 23.937], [6.586, 9.036, 18.105], [1.325, 9.513, 19.869], [6.752, 6.525, 18.301], [4.827, 1.531, 20.218], [4.828, 0.507, 23.882], [10.082, 8.236, 22.121], [3.082, 8.237, 22.12], [3.059, 9.02, 18.068], [8.331, 7.124, 22.405], [3.086, 5.322, 19.955], [8.331, 9.525, 19.916], [4.831, 7.124, 22.406], [3.083, 4.46, 23.513], [1.328, 1.532, 20.206], [1.332, 5.755, 23.881], [8.333, 6.845, 20.292], [6.603, 5.356, 19.928], [2.96, 6.536, 18.389], [8.236, 3.76, 16.557], [1.288, 7.936, 18.508], [1.273, 6.449, 16.445], [8.333, 3.317, 23.937], [4.811, 6.589, 16.706], [10.079, 5.707, 21.925], [6.592, 1.497, 18.207], [8.332, 1.874, 22.412], [3.111, 3.984, 18.418], [1.331, 3.314, 23.94], [3.074, 0.458, 21.926], [10.084, 4.053, 18.262], [3.082, 5.709, 21.926], [10.077, 0.458, 21.927], [3.085, 0.121, 19.674], [4.831, 8.564, 23.934], [6.579, 0.458, 21.926], [8.338, 2.827, 18.5], [4.814, 9.529, 19.841], [1.329, 0.506, 23.885], [6.583, 5.708, 21.923], [6.584, 2.987, 22.123], [3.08, 9.712, 23.511], [1.751, 8.108, 14.418], [1.472, 3.725, 16.584], [3.385, 5.001, 14.685], [10.006, 6.765, 12.709], [10.065, 9.102, 18.083], [10.031, 5.157, 16.414], [6.585, 4.003, 18.402], [4.869, 3.775, 16.622], [0.272, 4.967, 12.624], [6.55, 5.217, 16.588], [8.051, 2.619, 14.24], [3.027, 2.227, 14.847], [3.0, 5.215, 16.671], [6.112, 5.388, 14.546], [7.631, 8.044, 14.34], [1.307, 4.243, 20.058], [2.193, 5.278, 12.232], [3.076, 1.486, 18.166]]}, "structure_after_r2SCAN": {"cell_angstrom": [10.5, 10.5, 29.0], "elements": "O O O O O O O O O O Si O O Si O Si O Si Si Si O O Si O Si Si O O O O O O O O O Si Si Si Si O O O O Si Si Si Si O O O O O O Si O Si Si Si O Si Si O O O Si O O O O O O O Hf O O Hf O O O Hf Hf O Hf O Hf Hf Hf Hf O Hf O O Hf O O O Hf Hf Hf O O O O O O O O O O O O Hf Hf O Hf Hf O O O Hf O O Hf O O O O O Hf O O O O O O Hf O O Hf O O O O Hf Rb O O O O Zr O O Zr Zr Rb Rb Zr O Rb O O O", "tags": "000000101001100110010111001110000001011111110011010100101011101010111111111211222211112211212122112222211112221211221211111121212122122122112222111111111111111111", "positions_angstrom": [[5.554, 1.892, 6.036], [6.562, 4.452, 5.528], [10.26, 9.547, 7.473], [0.335, 1.472, 8.592], [4.855, 10.169, 7.401], [3.696, 0.195, 5.06], [7.946, 4.757, 11.756], [0.95, 10.071, 5.147], [0.602, 8.591, 11.899], [6.982, 8.707, 7.502], [5.445, 3.518, 6.33], [10.346, 4.251, 14.432], [4.745, 0.941, 11.249], [2.313, 3.588, 5.964], [0.058, 5.784, 7.739], [3.713, 6.782, 9.45], [4.33, 6.938, 13.615], [0.138, 5.9, 6.125], [1.889, 1.726, 8.196], [4.85, 7.601, 12.242], [4.656, 7.613, 8.306], [2.234, 6.904, 8.801], [4.725, 5.311, 13.942], [8.104, 3.799, 9.333], [2.177, 0.62, 5.52], [10.296, 10.442, 8.802], [7.957, 2.086, 11.218], [2.156, 0.47, 11.857], [10.122, 3.415, 11.305], [8.821, 9.131, 5.443], [3.919, 3.954, 5.872], [5.776, 3.847, 7.92], [0.394, 7.495, 5.775], [2.238, 0.575, 7.128], [6.264, 9.827, 5.26], [5.701, 10.13, 11.263], [7.304, 8.705, 5.888], [3.211, 1.436, 10.994], [0.653, 6.577, 9.033], [4.808, 4.681, 12.399], [8.841, 0.093, 9.54], [6.467, 5.76, 9.878], [3.931, 7.513, 10.906], [3.483, 4.545, 11.463], [7.601, 5.665, 5.97], [6.919, 4.729, 8.724], [8.525, 0.577, 11.058], [5.054, 9.2, 12.433], [7.612, 5.646, 7.593], [3.774, 5.187, 9.955], [9.173, 5.46, 5.524], [9.929, 0.383, 11.875], [2.057, 3.175, 7.511], [10.387, 9.056, 5.931], [0.979, 10.018, 9.817], [5.102, 0.3, 5.916], [7.355, 6.182, 11.181], [5.566, 8.991, 8.266], [0.387, 5.859, 10.497], [0.817, 10.111, 11.4], [8.603, 3.531, 10.85], [7.103, 7.134, 5.433], [6.326, 6.968, 12.116], [1.957, 2.213, 5.098], [10.173, 7.3, 11.188], [1.336, 4.87, 5.614], [5.76, 9.479, 9.792], [8.51, 7.27, 11.004], [3.103, 2.953, 11.498], [10.329, 7.87, 9.532], [2.903, 1.494, 9.424], [7.256, 10.298, 11.724], [4.927, 2.401, 18.604], [10.154, 1.11, 18.316], [10.097, 6.188, 18.412], [1.397, 6.632, 22.515], [4.914, 6.355, 20.284], [8.429, 3.784, 20.138], [8.396, 5.267, 23.991], [10.147, 3.967, 23.62], [4.899, 1.383, 22.518], [4.899, 5.264, 23.987], [10.147, 4.923, 19.986], [8.407, 1.086, 20.297], [1.395, 2.395, 18.579], [8.415, 7.567, 18.708], [6.645, 9.216, 23.617], [6.649, 3.971, 23.618], [8.444, 5.917, 16.303], [6.621, -0.309, 19.811], [6.645, 7.744, 22.225], [4.919, 3.786, 20.202], [1.396, 1.382, 22.519], [1.346, 6.373, 20.382], [1.395, 8.072, 24.04], [8.394, 0.014, 23.995], [4.882, 7.47, 18.529], [10.147, -0.268, 19.823], [10.144, 9.218, 23.618], [3.148, 2.493, 22.234], [10.147, 2.494, 22.232], [8.394, 8.073, 24.037], [4.9, 2.824, 24.044], [6.654, 8.623, 18.233], [1.4, 9.062, 20.02], [6.822, 6.119, 18.41], [4.886, 1.076, 20.304], [4.893, 0.014, 23.99], [10.147, 7.743, 22.228], [3.146, 7.745, 22.228], [3.123, 8.611, 18.192], [8.396, 6.632, 22.513], [3.151, 4.882, 20.046], [8.39, 9.07, 20.064], [4.896, 6.632, 22.513], [3.148, 3.967, 23.62], [1.404, 1.078, 20.296], [1.397, 5.263, 23.988], [8.408, 6.373, 20.394], [6.672, 4.905, 20.024], [2.997, 6.122, 18.48], [8.312, 3.319, 16.613], [1.359, 7.528, 18.668], [1.333, 5.994, 16.473], [8.397, 2.824, 24.045], [4.873, 6.158, 16.823], [10.144, 5.215, 22.032], [6.655, 1.077, 18.317], [8.397, 1.381, 22.52], [3.182, 3.575, 18.488], [1.396, 2.821, 24.048], [3.139, -0.034, 22.034], [10.16, 3.633, 18.334], [3.147, 5.216, 22.034], [10.142, -0.035, 22.035], [3.156, -0.309, 19.786], [4.896, 8.072, 24.041], [6.644, -0.034, 22.034], [8.404, 2.396, 18.561], [4.88, 9.071, 19.966], [1.394, 0.013, 23.992], [6.648, 5.216, 22.03], [6.649, 2.494, 22.231], [3.145, 9.219, 23.618], [1.794, 7.684, 14.447], [1.542, 3.29, 16.649], [3.462, 4.721, 14.722], [10.126, 6.586, 12.738], [10.131, 8.701, 18.246], [10.108, 4.733, 16.492], [6.645, 3.596, 18.458], [4.929, 3.347, 16.672], [0.366, 4.772, 12.637], [6.614, 4.838, 16.689], [7.803, 2.688, 14.088], [3.203, 1.767, 15.073], [3.062, 4.818, 16.745], [6.17, 5.091, 14.606], [7.9, 7.643, 14.38], [1.374, 3.787, 20.147], [2.275, 5.238, 12.251], [3.148, 1.066, 18.261]]}, "run_times": ["melt and quench of 2 cells with the learned potential PET-MAD, 64 runs (162 atoms): 2,123 to 4,220 s each on 4 vCPUs (AMD EPYC, Intel Xeon).", "r²SCAN relaxation, 127 runs (162 atoms): 100 to 1,238 s each on 16 vCPUs (AMD EPYC, Intel Xeon).", "HSE06 single point, 4 runs (162 atoms): 411 to 592 s each on 16 vCPUs (AMD EPYC)."]}